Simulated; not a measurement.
{"formula": "Hf2FeAu", "space_group": "P4/mmm", "property": "relaxed structure and formation energy", "method": {"name": "r²SCAN", "program": "our DFT code", "known_error": "On magnetic metals in our tests, it missed measured formation enthalpies by 0.08 eV per atom and volumes by 2% on average. Its competing phases and elements may have used any of our builds. Put on one zero, their energies agreed within 0.13 meV per atom in nine of ten, but about one magnetic run in fifty ended in another state."}, "notes": ["A learned potential took the relaxation's first steps, and DFT finished it. No distortion of lower symmetry was looked for, except any that an order of spins or orbitals brings, so the crystal may be unstable against one.", "The values with spin–orbit coupling rest on a further run, with no atom moved and the spins started along c. All the others leave it out. In our tests on six compounds, our DFT code and VASP differed by 0.01 eV per atom on average in the coupling's effect on the formation energy.", "The hull is built from a list of measured and predicted phases of these elements, in the same method. Most of those were relaxed by a learned potential and then loosely by DFT, which in a few left the potential's cell as it was.", "In our tests the cohesive energies of 22 transition metals missed by 0.4 eV per atom on average, and a compound carries its elements' errors in proportion.", "The states at the Fermi level are averaged over about 0.1 eV.", "The formation energy is relative to hcp Hf, ferromagnetic bcc Fe and fcc Au.", "Our list of phases has no other structure of this formula, so none was compared.", "r²SCAN puts the magnetic metals Cr, Fe and Co too low in energy beside many of their compounds, so one that has been made can seem unstable, most of all where that element is among its competing phases. In our tests, the formation energies of CoSb, Co₂P, Zr₂Co, HfCo₂, FeGe, FeSi and Cr₃Si lay about 0.1 to 0.2 eV per atom above measured ones, but those of Pt's alloys with Cr or Fe (CrPt₃, FePt, FePt₃ and Fe₃Pt) lay about as far below.", "r²SCAN can give a metal moments that are too large, or that the real one lacks, and can choose the wrong order."], "structure": {"cell": {"a": 3.234, "c": 6.78}, "sites": [["Hf", "2g", 0, 0, 0.2258], ["Fe", "1c", 0.5, 0.5, 0], ["Au", "1d", 0.5, 0.5, 0.5]], "relaxed_in": "r²SCAN", "before_relaxation": {"source": "a calculated one from the Alexandria database", "space_group": "P4/mmm", "cell": {"a": 3.192, "c": 6.955}, "sites": [["Hf", "2g", 0, 0, 0.2226], ["Fe", "1c", 0.5, 0.5, 0], ["Au", "1d", 0.5, 0.5, 0.5]]}}, "values": {"formation_energy_eV_per_atom": -0.34, "energy_above_hull_meV_per_atom": 75, "cohesive_energy_eV_per_atom": 5.54, "band_gap_eV": 0.0, "states_at_fermi_level_per_eV_per_atom": 0.6, "unenhanced_sommerfeld_coefficient_mJ_per_K2_per_mol_of_atoms": 1.41, "density_g_per_cm3": 14.28, "volume_Å3_per_atom": 17.72, "magnetic_order": "antiferromagnetic", "kind_of_order_is_decided_in_this_method": true, "net_moment_μB_per_formula_unit": 0.0, "formation_energy_with_spin_orbit_eV_per_atom": -0.362, "band_gap_with_spin_orbit_eV": 0.0, "states_at_fermi_level_with_spin_orbit_per_eV_per_atom": 0.59, "dimensions_of_bonding": 3, "is_polar": false, "nearest_neighbours_Å": {"Hf–Fe": 2.75, "Hf–Au": 2.95}, "neighbours": {"Hf": "4 Fe at 2.75 Å, 4 Au at 2.95 Å and 6 Hf (1 at 3.06, 4 at 3.23 and 1 at 3.72 Å)", "Fe": "8 Hf at 2.75 Å and 4 Fe at 3.23 Å", "Au": "8 Hf at 2.95 Å and 4 Au at 3.23 Å"}, "shortest_distances_of_other_pairs_Å": {"Fe–Au": 3.39}, "lowest_mixture_of_other_formulas": [{"formula": "Hf2Au", "space_group": "I4/mmm", "share_of_atoms": 0.375, "formation_energy_eV_per_atom": -0.461, "structure_is_from": "the Materials Project"}, {"formula": "HfFe2", "space_group": "Fd-3m", "share_of_atoms": 0.375, "formation_energy_eV_per_atom": -0.256, "structure_is_from": "the Materials Project"}, {"formula": "HfAu", "space_group": "P4/nmm", "share_of_atoms": 0.25, "formation_energy_eV_per_atom": -0.584, "structure_is_from": "the Materials Project"}], "energy_above_that_mixture_meV_per_atom": 75}, "run_times": {"relaxation_and_ground_state": ["The learned potential PET-OMat, first guess at the structure, which DFT may not use (4 atoms): 8 s on 4 vCPUs (AMD EPYC).", "Our DFT code, r²SCAN single point, 12 runs: from 7 s (4 atoms, 576 k-points, spin-polarised, light settings) to 39 s (8 atoms, 256 k-points, spin-polarised, light settings) on 4 vCPUs, summing to 3.8 min.", "Our DFT code, r²SCAN single point, 2 runs (spin-polarised): 23 s (16 atoms, 144 k-points, light settings) and 43 s (8 atoms, 1,536 k-points) on 16 vCPUs (AMD EPYC).", "Our DFT code, r²SCAN relaxation (4 atoms, 576 k-points, spin-polarised, 7 steps): 27 s on 4 vCPUs (Intel Xeon).", "Our DFT code, r²SCAN relaxation, 5 runs (spin-polarised): from 15 s (8 atoms, 256 k-points, 6 steps) to 79 s (8 atoms, 1,536 k-points, 4 steps) on 16 vCPUs, summing to 3.0 min.", "Our DFT code, r²SCAN single point (4 atoms, 512 k-points, spin-polarised, light settings): 12 s on 4 vCPUs (AMD EPYC).", "Our DFT code, r²SCAN single point with band energies (8 atoms, 1,536 k-points, bands at 169 k-points, spin-polarised): 43 s on 16 vCPUs (AMD EPYC).", "Our DFT code, r²SCAN single point with density of states (8 atoms, 243 k-points, 1,944-point k-mesh for the density of states, spin-polarised): 21 s on 16 vCPUs (Intel Xeon).", "Our DFT code, r²SCAN+SOC single point with density of states (8 atoms, 243 k-points, 1,944-point k-mesh for the density of states): 51 s on 16 vCPUs (AMD EPYC).", "Together these used 1.9 vCPU-hours."]}}